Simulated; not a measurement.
{"formula": "SrFe(AsO4)2", "space_group": "C2/m", "property": "effective masses", "method": {"name": "r²SCAN+U without spin–orbit coupling or phonons, as the bare bands' conductivity masses, averaged over each edge's carriers at 300 K", "program": "The DFT code and BoltzTraP2 26.3.1"}, "notes": ["A carrier's mass is the harmonic mean over directions.", "The distance to the next band is the least at one k-point, among the states within 0.1 eV of the edge.", "The masses are averaged over magnetic domains.", "The moments are held in their order, which a real crystal may have lost at 300 K. Another order, even of nearly the same energy, can halve or double a heavy mass.", "These masses can depend strongly on the U, and with the same U two codes differed by a quarter in one of our tests. Real carriers in such a crystal may hop as small polarons, which are left out.", "The remaining notes are on the crystal's structure and ground state.", "In our tests on oxides, the gap in r²SCAN with a U missed measured ones by 0.5 eV on average, and was about as often too wide as too narrow.", "r²SCAN+U can choose the wrong magnetic order, or give one to a crystal that really has none."], "caution": "Some of these results are doubtful; see the notes after them.", "structure": {"cell": {"a": 7.859, "b": 5.463, "c": 7.475, "beta": 95.24}, "sites": [["Sr", "2a", 0, 0, 0], ["Fe", "2c", 0, 0, 0.5], ["As", "4i", 0.3756, 0, 0.7147], ["O", "4i", 0.2323, 0, 0.5273], ["O", "4i", 0.3059, 0, 0.917], ["O", "8j", 0.0031, 0.2452, 0.3021]], "relaxed_in": "r²SCAN+U (U = 2.5 eV on Fe)", "starting_structure": "a guess, made by putting other elements into a structure that a learned potential had relaxed, and scaling its cell"}, "values": {"electron_mass_mₑ": 13, "electron_masses_by_direction_mₑ": {"along b": 8.5, "at 14° from a": 13, "at 14° from the normal to the ab plane": 25}, "electron_density_of_states_mass_mₑ": 11, "effective_density_of_conduction_states_at_300_K_per_cm3": 9.4e+20, "distance_to_the_next_conduction_band_of_its_spin_eV": 1.52, "hole_mass_mₑ": 3.8, "hole_masses_by_direction_mₑ": {"at 11° from [10−1]": 1.9, "along b": 4.2, "at 8° from [101]": 35}, "hole_density_of_states_mass_mₑ": 6.3, "effective_density_of_valence_states_at_300_K_per_cm3": 4e+20, "distance_to_the_next_valence_band_of_its_spin_eV": 0.05}, "ground_state": {"method": "r²SCAN+U", "program": "dft", "energy_above_hull_meV_per_atom": 92, "magnetic_order": "antiferromagnetic"}, "notes_on_the_results": {"notes": ["The gap of these bands, 0.57 eV, is well under HSE06's, 1.65, but HSE06 can overstate the gaps of such compounds, so either may be the nearer.", "The real crystal may be a metal, without these band edges.", "The magnetic cell is twice as large as the crystal's primitive cell. That folds the bands, so the next band can be the same one, brought from another wavevector."], "on_the_method": {"known_error": "We have no test on magnets or on bands as narrow as its electrons' and holes', whose masses depend strongly on the functional and the U, and whose real carriers often hop as small polarons."}}, "run_times": {"this_property": ["r²SCAN+U single point with band energies, 5 runs (24 atoms, 128 k-points, spin-polarised): from 21 s (bands at 2 k-points) to 99 s (bands at 320 k-points) on 16 vCPUs (AMD EPYC), summing to 5.5 min.", "BoltzTraP2, band interpolation and Boltzmann transport (24 atoms, 10 bands, 354 irreducible k-points): 6 s on 4 vCPUs (AMD EPYC).", "Together these used 88 vCPU-minutes."]}}